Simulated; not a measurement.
{"film": "amorphous In–Ga–Zn oxide (In:Ga:Zn = 1:1:2)", "defect": "two H in an oxygen vacancy", "method": "Plane-wave PAW DFT in VASP 6.6.1, with the potentials In_d, Ga_d_GW, Zn, O and H, at 450 eV, in a periodic amorphous cell of about 72 metal atoms, made self-consistent at the one k-point (¼, ¼, ¼). Each run begins with a rough one in PBEsol, which in a charged cell gives a BRMIX warning, as it starts from neutral atoms. Every run is a single point at a structure that r²SCAN relaxed in our DFT code, in a cell that a learned potential had quenched. A defect's structure is a minimum from a search about one site. It needn't be the lowest there, nor its charge the stable one. The cell has one defect for about 100 O, and a uniform background cancels any charge. Its O are matched to the perfect film's by the least movement, which also names any vacant site, and a distance from the defect is from the nearest of that site and its H. r²SCAN and LAK are meta-GGAs, and HSE06 is a screened hybrid. A quadrupole coupling, as NMR sees it, is C_Q = eQV_zz/h, where V_zz is the largest principal value in size of the electric field gradient at the nucleus, with the atoms at rest and no spin. η is that tensor's asymmetry, from 0 to 1, and near 1 the sign of C_Q means little. Q is 2.85783 for ²H, −25.58 for ¹⁷O, 772 for ¹¹⁵In, 107 for ⁷¹Ga and 122 for ⁶⁷Zn, in mb (Pyykkö, Mol. Phys. 116, 1328, 2018), the last good to 8%. The cores are frozen, so their polarisation is left out. The atoms described are any H, any hydroxyl's O, the nearest metal to any H on metal and, where electrons are trapped, the nearby metal or pair of metals whose spheres gain most s electrons in r²SCAN. Beside an H, those must also match the metals that hold the electrons in our DFT code. If that leaves no O or no metal, the most changed one is added, which is that within 4 Å whose 1s level the defect moves most, up or down. In, Ga and Zn count as bonded to O within 2.65, 2.35 and 2.5 Å, and to H within 2.45, 2.2 and 2.25, and H to O within 1.3. Sites with no such form, which can be most of them, give no value. Two sites that lead to one form count once, and a quantity is over those that have it in all its methods.", "film's_making": "The film is modelled by 8 cubic, periodic and stoichiometric cells of 162 atoms, with no surface and no hydrogen of their own. A learned potential cooled each from a melt, at 30 K/ps from 1,900 to 700 K, at no pressure. Most compositions were cooled more slowly, but those like this one then tend to crystallise. r²SCAN relaxed the cells to zero pressure, though a cube keeps a shear stress of about 1 GPa, and aged them: it put a vacancy (neutral, and +2) or a proton at each O, or a hydride beside each metal atom, relaxed, undid that and relaxed again, and kept any form that was over 0.04 eV lower with no O–O or metal–metal bond. A wider search can still find lower ones. A sputtered or ALD film isn't made so, and its structure may differ.", "known_errors": "Against PySCF's r²SCAN with all electrons in 11 small molecules, the gradients at In, Ga and Zn were on average 10 to 12% too small with the usual potentials, and 2 to 4% with semicore ones, which free the next s and p shells. With either they were about 4% too small at O, and 3% too large at H. In four cells of amorphous InGaZnO₄, semicore potentials raised In's by 10%, Ga's by 9% and Zn's by 4%. No value here is corrected for that. In five defects' cells with the usual potentials, a cutoff of 600 eV or four k-points moved an element's in r²SCAN by under 1% on average. No larger cell was tried, and no second code has repeated a film.", "lab_check": "Against seven measured couplings of Zn, Ga and O in crystalline oxides and hydroxides, r²SCAN's median miss was 20%, which misses our bar of 15%, LAK's 20% and HSE06's 18%. r²SCAN's were 20 to 26% too small at three Ga, 43% at the one Zn, and up to 17% too large at three O. With semicore potentials, which we tried afterwards, its median miss was 18%. We found none at In or H, or in a film.", "summary_of": "Quadrupole couplings", "density_g/cm³": 5.67, "cells": 8, "the size of ²H's C_Q at a hydroxyl's H at charge +2, in MHz": {"values": 8, "how_many_of_those_are_of_a_form_that": {"leaves a lasting rearrangement of the film": 1}, "mean": {"r²SCAN": 0.258, "LAK": 0.258, "HSE06": 0.26}, "standard_deviation": {"r²SCAN": 0.042, "LAK": 0.043, "HSE06": 0.043}, "least": {"r²SCAN": 0.202, "LAK": 0.201, "HSE06": 0.202}, "most": {"r²SCAN": 0.306, "LAK": 0.308, "HSE06": 0.308}}, "the size of ²H's C_Q at an H on metal at charge +2, in MHz": {"values": 8, "how_many_of_those_are_of_a_form_that": {"leaves a lasting rearrangement of the film": 1}, "mean": {"r²SCAN": 0.047, "LAK": 0.049, "HSE06": 0.049}, "standard_deviation": {"r²SCAN": 0.012, "LAK": 0.012, "HSE06": 0.012}, "least": {"r²SCAN": 0.032, "LAK": 0.034, "HSE06": 0.034}, "most": {"r²SCAN": 0.066, "LAK": 0.069, "HSE06": 0.066}}, "the size of ²H's C_Q at an H on metal at charge 0, in MHz": {"values": 16, "how_many_of_those_are_of_a_form_that": {"leaves a lasting rearrangement of the film": 4}, "mean": {"r²SCAN": 0.065, "LAK": 0.067, "HSE06": 0.066}, "standard_deviation": {"r²SCAN": 0.01, "LAK": 0.011, "HSE06": 0.011}, "least": {"r²SCAN": 0.051, "LAK": 0.053, "HSE06": 0.052}, "most": {"r²SCAN": 0.087, "LAK": 0.09, "HSE06": 0.089}}, "the size of ¹¹⁵In's C_Q at the nearest metal to an H on metal at charge 0, in MHz": {"values": 7, "how_many_of_those_are_of_a_form_that": {"leaves a lasting rearrangement of the film": 2}, "mean": {"r²SCAN": 336, "LAK": 333, "HSE06": 352}, "standard_deviation": {"r²SCAN": 111, "LAK": 110, "HSE06": 117}, "least": {"r²SCAN": 193, "LAK": 188, "HSE06": 202}, "most": {"r²SCAN": 506, "LAK": 503, "HSE06": 529}}, "the size of ¹⁷O's C_Q at a hydroxyl's O at charge +2, in MHz": {"values": 8, "how_many_of_those_are_of_a_form_that": {"leaves a lasting rearrangement of the film": 1}, "mean": {"r²SCAN": 5.53, "LAK": 5.74, "HSE06": 5.59}, "standard_deviation": {"r²SCAN": 1.04, "LAK": 1.04, "HSE06": 1.03}, "least": {"r²SCAN": 3.98, "LAK": 4.22, "HSE06": 4.08}, "most": {"r²SCAN": 6.79, "LAK": 7.05, "HSE06": 6.86}}, "the size of ¹⁷O's C_Q at the most changed O within 4 Å at charge 0, in MHz": {"values": 8, "how_many_of_those_are_of_a_form_that": {"leaves a lasting rearrangement of the film": 2}, "mean": {"r²SCAN": 2.67, "LAK": 2.51, "HSE06": 2.77}, "standard_deviation": {"r²SCAN": 1.44, "LAK": 1.35, "HSE06": 1.48}, "least": {"r²SCAN": 1.12, "LAK": 1.01, "HSE06": 1.18}, "most": {"r²SCAN": 5.32, "LAK": 5.01, "HSE06": 5.46}}, "the size of ⁶⁷Zn's C_Q at the nearest metal to an H on metal at charge +2, in MHz": {"values": 6, "how_many_of_those_are_of_a_form_that": {"leaves a lasting rearrangement of the film": 1}, "mean": {"r²SCAN": 25.2, "LAK": 25.3, "HSE06": 26.2}, "standard_deviation": {"r²SCAN": 7.1, "LAK": 7.1, "HSE06": 7.7}, "least": {"r²SCAN": 19.5, "LAK": 19.4, "HSE06": 19.8}, "most": {"r²SCAN": 38.2, "LAK": 38.3, "HSE06": 40.2}}, "the size of ⁶⁷Zn's C_Q at the nearest metal to an H on metal at charge 0, in MHz": {"values": 7, "how_many_of_those_are_of_a_form_that": {"leaves a lasting rearrangement of the film": 1}, "mean": {"r²SCAN": 19.6, "LAK": 19.9, "HSE06": 20.0}, "standard_deviation": {"r²SCAN": 7.3, "LAK": 7.5, "HSE06": 7.4}, "least": {"r²SCAN": 12.6, "LAK": 13.1, "HSE06": 13.2}, "most": {"r²SCAN": 33.4, "LAK": 34.0, "HSE06": 34.0}}}